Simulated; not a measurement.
{"formula": "C11H11NO4S", "space_group": "P-1", "property": "band gap", "method": {"name": "HSE06, without phonons or spin–orbit coupling, but for the values that name the coupling", "program": "dft", "known_error": ""}, "notes": ["HSE06's band edges were sought on its k-mesh, at points where the ground state's bands lie at or near their edges, and where its own levels pointed to a narrower gap. So a place that symmetry doesn't fix is usually taken from those bands, and is only rough.", "Coordinates of k are in the reciprocal axes of the conventional cell."], "values": {"band_gap_eV": 3.27, "gap_type": "indirect", "valence_top_at": "zone-boundary point k = (0, 0.5, 0)", "conduction_bottom_at": "zone-boundary point k = (0.5, 0.5, 0)", "least_direct_gap_eV": 3.31, "least_direct_gap_at": "near k = (0.1, 0.47, −0.08)", "band_gap_with_spin_orbit_eV": 3.27}, "structure": {"cell": {"a": 6.749, "b": 8.266, "c": 10.356, "alpha": 71.68, "beta": 77.03, "gamma": 78.11}, "sites": [["C", "2i", 0.01, 0.1353, 0.2512], ["C", "2i", 0.2204, 0.6267, 0.4463], ["C", "2i", 0.2237, 0.6311, 0.3109], ["C", "2i", 0.2464, 0.331, 0.0993], ["C", "2i", 0.258, 0.3378, 0.9578], ["C", "2i", 0.2652, 0.1783, 0.9166], ["C", "2i", 0.2582, 0.478, 0.1332], ["C", "2i", 0.2612, 0.4778, 0.2734], ["C", "2i", 0.2544, 0.4706, 0.5465], ["C", "2i", 0.2953, 0.3167, 0.5112], ["C", "2i", 0.3007, 0.3221, 0.3754], ["H", "2i", -0.0054, 0.986, 0.6679], ["H", "2i", 0.0445, 0.8747, 0.837], ["H", "2i", 0.0917, 0.7617, 0.7114], ["H", "2i", 0.1213, 0.1848, 0.8819], ["H", "2i", 0.193, 0.7463, 0.4736], ["H", "2i", 0.1958, 0.7526, 0.2331], ["H", "2i", 0.2527, 0.4696, 0.6518], ["H", "2i", 0.2692, 0.6022, 0.9473], ["H", "2i", 0.2884, 0.0604, 0.9995], ["H", "2i", 0.3252, 0.1936, 0.5867], ["H", "2i", 0.3886, 0.1755, 0.8285], ["O", "2i", 0.2652, 0.4792, 0.8659], ["O", "2i", 0.2709, 0.6271, 0.0379], ["O", "2i", 0.3029, 0.9912, 0.4363], ["O", "2i", 0.4226, 0.8769, 0.7466], ["N", "2i", 0.2234, 0.172, 0.2045], ["S", "2i", 0.3675, 0.1333, 0.3229]], "relaxed_in": "r²SCAN+rVV10", "starting_structure": "a measured one from the Crystallography Open Database"}, "ground_state": {"method": "r²SCAN+rVV10", "program": "dft", "energy_above_hull_meV_per_atom": 251, "band_gap_eV": 2.48, "magnetic_order": "none"}, "notes_on_the_results": {"notes": ["Spin–orbit coupling doesn't change the gap in r²SCAN on this structure, and so is taken not to change HSE06's."]}, "run_times": {"this_property": ["HSE06 single point with band energies (56 atoms, 18 k-points, bands at 7 k-points): 22 s on 32 vCPUs (AMD EPYC).", "r²SCAN single point, 2 runs (56 atoms): 8 s (18 k-points) and 16 s (90 k-points) on 16 vCPUs (AMD EPYC).", "r²SCAN single point with band energies, 3 runs (56 atoms, 18 k-points): from 10 s (bands at 15 k-points) to 23 s (bands at 94 k-points) on 16 vCPUs (AMD EPYC), summing to 48 s.", "r²SCAN+SOC single point with band energies (56 atoms, 18 k-points, with a search for the band edges over many further k-points): 21 s on 16 vCPUs (AMD EPYC).", "Together these used 37 vCPU-minutes.", "Of these, the runs added for a study of the band edges with spin–orbit coupling (methods run: r²SCAN, r²SCAN+SOC) used 25 vCPU-minutes.", "A calculation may also rest on runs that weren't added for it."]}}